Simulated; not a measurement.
{"formula": "TaCo3", "space_group": "R-3m", "property": "phonon-limited electrical resistivity", "method": {"name": "An attempt at harmonic phonons and their coupling to the electrons by linear response in r²SCAN, without spin–orbit coupling, and then at the Boltzmann equation, whose result our own script scales to the converged plasma energy", "program": "dft", "known_error": "In our tests it gave 0.35 to 1.6 times the measured resistivities of 37 compounds, and typically 0.85 times."}, "notes": ["Spin–orbit coupling is left out, which may matter with Ta.", "The remaining notes are on the crystal's structure and ground state.", "r²SCAN puts the magnetic metals Cr, Fe and Co too low in energy beside many of their compounds, so one that has been made can seem unstable, most of all where that element is among its competing phases.", "r²SCAN can give a metal moments that are too large, or that the real one lacks, and can choose the wrong order."], "caution": "Some of these results are doubtful; see the notes after them.", "values": {"resistivity_300K_microohm_cm": null}, "structure": {"cell": {"a": 5.129, "c": 18.711}, "sites": [["Ta", "3a", 0, 0, 0], ["Ta", "6c", 0, 0, 0.218], ["Co", "9e", 0.5, 0, 0], ["Co", "18h", 0.1753, 0.8247, 0.1102]], "relaxed_in": "r²SCAN", "starting_structure": "a measured one from the Crystallography Open Database"}, "ground_state": {"method": "r²SCAN", "program": "dft", "energy_above_hull_meV_per_atom": 21, "magnetic_order": "ferromagnetic"}, "notes_on_the_results": {"notes": ["No value is given. The ground state has moments, which a run in PBEsol didn't keep, and this calculation is of the crystal without them.", "The run's numbers follow all the same. They may be far off.", "The DFT code relaxed the crystal again in r²SCAN, where its volume is 1.6% smaller. Linear response gave its harmonic phonons and their coupling to the electrons, on a mesh that stands for a supercell 13 Å wide. The electrons' smearing of 0.4 eV, with which the phonons were calculated, can hide a weak charge-density wave. For the sums over the Fermi surface, the phonons and their coupling were interpolated onto a much denser mesh.", "By the Boltzmann equation, phonons give a perfect crystal 16.0 μΩ cm at 300 K, as the inverse of its mean conductivity. It is 15.0 in the plane of a and b, and 18.1 along c.", "Carriers, in r²SCAN: a plasma energy of 3.77 eV, 0.72 states per eV per atom at the Fermi level, and a root mean square speed of 0.30 × 10⁶ m/s. The plasma energy is a root mean square over directions. It is 3.90 in the plane of a and b, and 3.48 along c.", "Scattering: λ = 0.19, and λ_tr = 0.21 with each collision counted by how much it turns the current. Half of λ_tr comes from phonons under 27.9 meV. The lifetime, by Drude's formula, is 21.6 fs.", "In μΩ cm, the resistivity is 1207 λ_tr over the square of the plasma energy in eV, times 0.91 for how fully 300 K excites the phonons, and times 1.00 for the rest: the current favours the states that scatter least, and the bands change within kT of the Fermi level. With only the temperature and the phonons' excitation changed, as in Ziman's formula, it rises by 0.394% per K at 300 K, and falls to 1.52 μΩ cm at 77 K, where that formula errs high. Half of the resistivity at 77 K comes from phonons under 22.7 meV.", "The mean free path, weighted by the current, is 8.99 nm. A square wire 8 nm wide along the best of three directions at right angles would have 28.3 μΩ cm, if its walls scatter every electron diffusely. Wires in other directions may differ: in our two tests on cubic metals, they gave up to 7% more in NiAl, and about twice as much in ReO₃.", "By Drude's formula, the resistivity is scaled from the plasma energy on the Fermi surface's mesh to the converged one. The mean free path isn't scaled, and its change with the mesh isn't given. With an eighth of the points on the mesh for the Fermi surface, the resistivity comes out 1% higher, and changes by up to 2% along single directions, and the wire's differs by 6%. The density of states on the mesh for the Fermi surface is 3% below the converged one, so λ is probably about as much too low. The figure that is given for the states at the Fermi level is the converged one, and not the mesh's. The phonons' own mesh wasn't refined. At q = (0, 0, 1.5) and q = (0.5, 0, 0.5) in the reciprocal axes of the cell that is given, where a distortion would double the primitive cell, the phonons are merely interpolated, so an instability there could be missed."]}, "run_times": {"this_property": ["r²SCAN single point, 2 runs (12 atoms): 5 s (108 k-points) and 11 s (700 k-points) on 4 vCPUs.", "r²SCAN relaxation (12 atoms, 320 k-points, 6 steps): 16 s on 4 vCPUs (Intel Xeon 6975P-C).", "r²SCAN DFPT electron–phonon coupling with its ground state, Boltzmann resistivity and Eliashberg equations (12 atoms, 128 k-points, 16-point q-mesh, 3,456-point fine k- and q-mesh): 4.8 h on 60 vCPUs (Intel Xeon).", "Together these used 286 vCPU-hours."]}}